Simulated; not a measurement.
{"formula": "KMgAsI6", "space_group": "P312", "property": "spin–orbit splittings at the band edges", "method": {"name": "r²SCAN with spin–orbit coupling", "program": "dft", "known_error": "In our tests on 11 semiconductors with no atom heavier than tellurium, r²SCAN's split-off energies were typically 5% under the measured ones (in Carrier and Wei, arXiv:cond-mat/0403409), while its gaps are usually too narrow, and its spin splittings have had only one test against measurement (Sakano et al., arXiv:1205.3005)."}, "notes": ["The bands, and so the gap, were made self-consistent with spin–orbit coupling, with no atom moved.", "Coordinates of k are in the reciprocal axes of the conventional cell.", "The remaining notes are on the crystal's structure and ground state.", "The gap of a halide in r²SCAN+rVV10 is typically 25 to 35% too narrow, by our tests.", "With spin–orbit coupling a gap in r²SCAN+rVV10 is usually too narrow, so it needn't be nearer the real one than the gap without."], "values": {"r²SCAN_gap_without_the_coupling_eV": 2.65, "r²SCAN_gap_with_the_coupling_eV": 2.4, "valence_top_at": "near k = (0.19, 0.17, 0.35)", "conduction_bottom_at": "near k = (0.33, 0.33, 0.21)", "valence_spin_splitting_meV": 150, "conduction_spin_splitting_meV": 79}, "structure": {"cell": {"a": 7.435, "c": 7.468}, "sites": [["K", "1a", 0, 0, 0], ["Mg", "1d", "1/3", "2/3", 0.5], ["As", "1f", "2/3", "1/3", 0.5], ["I", "6l", 0.3698, 0.003, 0.7236]], "relaxed_in": "r²SCAN+rVV10", "starting_structure": "a calculated one from the Alexandria database"}, "ground_state": {"method": "r²SCAN+rVV10", "program": "dft", "energy_above_hull_meV_per_atom": 41, "magnetic_order": "none"}, "notes_on_the_results": {"notes": ["Without the coupling, neither edge is a threefold level that lies clear of the other bands, so no split-off energy is given.", "Spins at the valence edge: the band's two branches lie 148 meV apart. The edge is a valley away from the k-points at which time reversal makes them meet, so it has no linear coefficient. Of such points the band comes nearest to the edge at M, 70 meV lower, near which its branches part by 2αk, with α of 0.63 eV Å roughly along [0 1 0], 0.30 along [2 1 0], and 0.18 at right angles to both.", "Spins at the conduction edge: the band's two branches lie 79 meV apart, with their spins along [0 0 1]. The edge is a valley away from the k-points at which time reversal makes them meet, so it has no linear coefficient. Of such points the band comes nearest to the edge at A, 109 meV higher, near which its branches part by 2αk, with α of 0.53 eV Å along [0 0 1] and 0.28 across it."]}, "run_times": {"this_property": ["r²SCAN single point, 2 runs (9 atoms): 15 s (3×3×3 k-mesh) and 25 s (5×5×5 k-mesh) on 4 vCPUs (Intel Xeon).", "r²SCAN single point with band energies, 3 runs (9 atoms, 3×3×3 k-mesh): from 32 s (bands at 36 k-points) to 43 s (bands at 40 k-points) on 4 vCPUs (Intel Xeon), summing to 1.9 min.", "r²SCAN+SOC single point with band energies (9 atoms, 3×3×3 k-mesh, with a search for the band edges over many further k-points): 74 s on 16 vCPUs (Intel Xeon).", "Together these used 30 vCPU-minutes."]}}